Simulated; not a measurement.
{"formula": "LaY2ScIn4", "space_group": "R-3m", "property": "relaxed structure and formation energy", "method": {"name": "r²SCAN", "program": "dft", "known_error": "On alloys and other crystals with few anions or none in our tests, it missed measured formation enthalpies by 0.05 eV per atom and volumes by 1.5% on average. Its competing phases and elements may have used any of our builds. Put on one zero, their energies agreed within 0.13 meV per atom in nine of ten, but about one magnetic run in fifty ended in another state."}, "notes": ["A learned potential took the relaxation's first steps, and DFT finished it. No distortion of lower symmetry was looked for, except any that an order of spins or orbitals brings, so the crystal may be unstable against one.", "The hull is built from a list of measured and predicted phases of these elements, in the same method. Most of those were relaxed by a learned potential and then loosely by DFT, which in a few left the potential's cell as it was.", "In our tests the cohesive energies of 22 transition metals missed by 0.4 eV per atom on average, and a compound carries its elements' errors in proportion.", "The states at the Fermi level are averaged over about 0.1 eV.", "A label such as In1 counts that element's sites, in the structure's order.", "Our list of phases has no other structure of this formula, so none was compared."], "structure": {"cell": {"a": 5.307, "c": 26.259}, "sites": [["La", "3a", 0, 0, 0], ["Y", "6c", 0, 0, 0.2487], ["Sc", "3b", 0, 0, 0.5], ["In", "6c", 0, 0, 0.1289], ["In", "6c", 0, 0, 0.3799]], "relaxed_in": "r²SCAN", "before_relaxation": {"source": "a calculated one from the Alexandria database", "space_group": "R-3m", "cell": {"a": 5.318, "c": 26.311}, "sites": [["La", "3a", 0, 0, 0], ["Y", "6c", 0, 0, 0.2488], ["Sc", "3b", 0, 0, 0.5], ["In", "6c", 0, 0, 0.1286], ["In", "6c", 0, 0, 0.3794]]}}, "values": {"formation_energy_eV_per_atom": -0.554, "energy_above_hull_meV_per_atom": 67, "cohesive_energy_eV_per_atom": 3.78, "band_gap_eV": 0.0, "states_at_fermi_level_per_eV_per_atom": 0.59, "unenhanced_sommerfeld_coefficient_mJ_per_K2_per_mol_of_atoms": 1.38, "density_g_per_cm3": 6.38, "volume_Å3_per_atom": 26.69, "magnetic_order": "none", "dimensions_of_bonding": 3, "is_polar": false, "nearest_neighbours_Å": {"Sc–In": 3.15, "Y–In": 3.15, "La–In": 3.3}, "neighbours": {"La": "8 In (6 at 3.30 and 2 at 3.39 Å) and 6 Y at 3.79 Å", "Y": "8 In at 3.15 to 3.44 Å, 3 Sc at 3.75 Å and 3 La at 3.79 Å", "Sc": "8 In (2 at 3.15 and 6 at 3.22 Å) and 6 Y at 3.75 Å", "In1": "4 Y (1 at 3.15 and 3 at 3.28 Å), 3 Sc at 3.22 Å, 1 La at 3.39 Å and 6 In (3 at 3.65 and 3 at 3.75 Å)", "In2": "1 Sc at 3.15 Å, 4 Y (3 at 3.22 and 1 at 3.44 Å) and 3 La at 3.30 Å"}, "lowest_mixture_of_other_formulas": [{"formula": "Y2Sc3In4", "space_group": "Pnma", "share_of_atoms": 0.375, "formation_energy_eV_per_atom": -0.575, "structure_is_by_analogy": true}, {"formula": "La3In5", "space_group": "Cmcm", "share_of_atoms": 0.238, "formation_energy_eV_per_atom": -0.686, "structure_is_by_analogy": true}, {"formula": "YIn", "space_group": "Cmcm", "share_of_atoms": 0.226, "formation_energy_eV_per_atom": -0.621, "structure_is_by_analogy": true}, {"formula": "La2Y3In4", "space_group": "P2_1/c", "share_of_atoms": 0.161, "formation_energy_eV_per_atom": -0.635, "structure_is_by_analogy": true}], "energy_above_that_mixture_meV_per_atom": 67}, "notes_on_the_results": {"notes": ["The formation energy is relative to double hcp La, hcp Y (ferromagnetic in r²SCAN, unlike the real metal; the moments lower that metal by about 40 meV per Y atom), hcp Sc (ferromagnetic in r²SCAN, unlike the real metal; the moments lower that metal by about 40 meV per Sc atom) and tetragonal In.", "The YIn in the mixture lies 17 meV per atom below a measured form, which is in space group Pm-3m (COD 1539397).", "No lower state came from starting with parallel or opposed spins."]}, "run_times": {"relaxation_and_ground_state": ["The learned potential PET-MAD, first guess at the structure, which DFT may not use (8 atoms): 15 s on 4 vCPUs (AMD EPYC).", "r²SCAN single point, 7 runs (8 atoms): from 8 s (196 k-points, light settings) to 16 s (196 k-points, spin-polarised, light settings) on 4 vCPUs (AMD EPYC), summing to 95 s.", "r²SCAN single point, 3 runs (16 atoms, spin-polarised, light settings): from 12 s (98 k-points) to 28 s (100 k-points) on 16 vCPUs (AMD EPYC), summing to 58 s.", "r²SCAN relaxation, 2 runs (8 atoms): 7 s (196 k-points, 5 steps) and 7 s (500 k-points, 3 steps) on 16 vCPUs (AMD EPYC).", "r²SCAN single point with band energies (8 atoms, 256 k-points, bands at 150 k-points): 9 s on 16 vCPUs (AMD EPYC).", "Together these used 29 vCPU-minutes."]}}